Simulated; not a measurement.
{"formula": "LiOsO3", "space_group": "R-3c", "property": "Bader charges", "method": {"name": "r²SCAN, with Bader's analysis of the density", "program": "our DFT code", "known_error": "In our tests on over 100 crystals, our DFT code's and VASP's mean charges of an element differed by 0.01 e in the median, and by about 0.3 e at most, in perchlorates, where our DFT code's match a calculation with all the electrons."}, "notes": ["A Bader charge is not an oxidation state: in a salt it's usually smaller, and in an alloy it also counts how the atoms share the space.", "Our own script averages the atoms' charges, and gives any maximum of the density on a bond between two like atoms of a non-metal or metalloid to those atoms.", "The values leave out spin–orbit coupling.", "The remaining notes are on the crystal's structure and ground state.", "A real form can lie above another if it is made at high pressure or temperature. DFT can also misrank two forms, as r²SCAN puts rutile above anatase, and hcp Co above bcc.", "With spin–orbit coupling a gap in r²SCAN is usually too narrow, so it needn't be nearer the real one than the gap without.", "The magnetic orders were compared without spin–orbit coupling, which is strong on Os, and can change which is lowest.", "r²SCAN can choose the wrong magnetic order, or give one to a crystal that really has none."], "caution": "The crystal's structure or ground state is in some doubt; see the notes after the results.", "structure": {"cell": {"a": 5.1, "c": 13.145}, "sites": [["Li", "6a", 0, 0, 0.25], ["Os", "6b", 0, 0, 0], ["O", "18e", 0.3744, 0, 0.25]], "relaxed_in": "r²SCAN", "starting_structure": "a calculated one from the Materials Project"}, "values": {"mean_charges_e": {"Li": 0.91, "Os": 2.39, "O": -1.1}, "mean_basin_volumes_Å3": {"Li": 3.1, "Os": 10.7, "O": 11.9}}, "ground_state": {"method": "r²SCAN", "program": "our DFT code", "energy_above_hull_meV_per_atom": 7, "magnetic_order": "antiferromagnetic"}, "notes_on_the_results": {"notes": ["The remaining notes are on the crystal's structure and ground state.", "The crystal lies 7 meV per atom above another structure of this formula, one from the Materials Project in space group R3c.", "Without a U, the gap in r²SCAN of a compound with moments on an open d shell can be several times too narrow."]}, "run_times": {"this_property": ["Our DFT code, r²SCAN single point with Bader charges (10 atoms, 432 k-points, spin-polarised): 33 s on 4 vCPUs (AMD EPYC)."]}}